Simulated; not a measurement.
{"formula": "TiPt6In", "space_group": "P4/mmm", "property": "orbital make-up of the electronic states", "method": {"name": "r²SCAN, with Löwdin's projections of the states", "program": "our DFT code", "known_error": "In our tests on 61 crystals, our DFT code and VASP agreed within 0.05 eV on a centre and 1 point on a share nine times in ten, but another choice of orbitals often changes a share by 10 to 60% of itself, and typically moves a centre by 0.1 eV, or by 0.3 for an early metal's d and 0.7 for a metal's p."}, "notes": ["Our DFT code projects the states on free atoms' orbitals, made orthogonal by Löwdin's method, and our own script averages over energy, so counts and shares are approximate.", "A shell's centre is the mean energy of the middle 80% of its filled states, over all its element's atoms, and its marks are the means around their 10% and 90% points. Its count includes its share of the bonds, so a formally empty shell has one too.", "Energies are from the Fermi level, and states are counted down to −12 eV, or −17 for Ti 3d, In 5s and In 5p. A shell may have gaps between its marks, so its centre is a mean and needn't be a level. Weight in a distant band can pull a mark far out, and the centre too.", "Densities of states are of both spins, and are converged to about 5%, except beside narrow peaks and in dips. Those at the Fermi level are averaged over about 0.1 eV, so beside a steep edge they take in its tail.", "The rest of the states lies in shells that aren't named, such as most elements' outer s, or in no orbital, as between the atoms. Most metals' empty p shells aren't projected on, so their neighbours' counts and shares take in part of that weight.", "These states are calculated without spin–orbit coupling, which would split In 5p and Pt 5d."], "values": {"filled_shells": {"Ti 3d": {"electrons_per_atom": 2.7, "centre_eV": -3.1, "lower_mark_eV": -6.1, "upper_mark_eV": -0.8}, "Pt 5d": {"electrons_per_atom": 9.0, "centre_eV": -3.54, "lower_mark_eV": -5.9, "upper_mark_eV": -1.2}, "In 5s": {"electrons_per_atom": 1.2, "centre_eV": -6.41, "lower_mark_eV": -9.4, "upper_mark_eV": -1.1}, "In 5p": {"electrons_per_atom": 2.1, "centre_eV": -4.79, "lower_mark_eV": -7.8, "upper_mark_eV": -1.5}}, "states_at_the_fermi_level_per_eV_per_atom": 0.53, "mean_states_per_eV_per_atom_in_ranges_from_the_fermi_level": {"−1.5 to 0 eV": 0.75, "−0.3 to 0 eV": 0.69, "0 to 0.3 eV": 0.37, "0 to 1.5 eV": 0.65}, "shares_at_the_fermi_level_percent": {"Pt 5d": 81, "Ti 3d": 7, "In 5p": 3, "In 5s": 1, "the rest": 8}, "states_at_the_fermi_level_per_eV_per_atom_of_its_element": {"Ti 3d": 0.3, "Pt 5d": 0.57, "In 5s": 0.033, "In 5p": 0.12}}, "structure": {"cell": {"a": 3.963, "c": 7.945}, "sites": [["Ti", "1a", 0, 0, 0], ["Pt", "1c", 0.5, 0.5, 0], ["Pt", "1d", 0.5, 0.5, 0.5], ["Pt", "4i", 0, 0.5, 0.2377], ["In", "1b", 0, 0, 0.5]], "relaxed_in": "r²SCAN", "starting_structure": "a calculated one from the Alexandria database"}, "ground_state": {"method": "r²SCAN", "program": "our DFT code", "energy_above_hull_meV_per_atom": 0, "magnetic_order": "none"}, "notes_on_the_results": {"notes": ["Within 1.5 eV of the Fermi level the density of states, per eV and atom and averaged over about 0.1 eV, is highest (1.56) at the upper end of that range. Within 1.5 eV of the Fermi level it is lowest (0.085) at +0.50 eV."]}, "run_times": {"this_property": ["Our DFT code, r²SCAN single point with density of states (8 atoms, 405 k-points, 2,601-point k-mesh for the density of states): 10 s on 16 vCPUs (AMD EPYC)."]}}